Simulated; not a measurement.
{"formula": "Ag2CrO4", "space_group": "Fd-3m", "property": "Seebeck coefficient against doping and temperature", "of": {"carriers": "electrons"}, "method": {"name": "Boltzmann equation at a constant relaxation time, on HSE06's bands with spin–orbit coupling, as our own script fitted them to its levels and r²SCAN's", "program": "The DFT code and BoltzTraP2 26.3.1", "known_error": "In our only tests with gaps over 1 eV in r²SCAN, on three oxides and TiCoSb, whose gaps reach 2.2 eV, it fell short of all 14 measured coefficients, typically by a third."}, "notes": ["BoltzTraP2 interpolated the bands from 56 k-points that symmetry leaves distinct, and misses further points near the edges by about 2 meV.", "Each mass is that of one parabolic band with as many electrons and the same conductivity or Seebeck coefficient.", "While one sign of carrier conducts, the coefficient depends on how the relaxation time changes with energy, and not on its length. The second set of values has scattering in proportion to the density of states, which in doped crystals missed measurements by more, nearly always falling short, and sometimes had the wrong sign.", "Doping only moves the Fermi level in the static crystal's bands, which is crude at 10²¹ per cm³. Phonon drag and polarons are left out, and whether the crystal can be so doped or so heated isn't calculated.", "The remaining notes are on the crystal's structure and ground state.", "The gap in r²SCAN is typically 20 to 30% too narrow, by our tests."], "caution": "Some of these results are doubtful; see the notes after them.", "structure": {"origin_choice": 2, "cell": {"a": 8.991}, "sites": [["Ag", "16c", 0, 0, 0], ["Cr", "8b", 0.375, 0.375, 0.375], ["O", "32e", 0.2686, 0.2686, 0.2686]], "relaxed_in": "r²SCAN", "starting_structure": "a guess, made by putting other elements into another crystal's structure, and relaxing or resizing it with learned potentials"}, "values": {"net_doping_per_cm3": [1e+18, 1e+19, 1e+20, 1e+21], "seebeck_coefficient_microvolt_per_K": {"300 K": [-726, -529, -334, -160], "600 K": [-815, -617, -419, -225], "900 K": [-849, -650, -452, -254]}, "seebeck_coefficient_with_scattering_by_density_of_states_microvolt_per_K": {"300 K": [-624, -427, -237, -96], "600 K": [-750, -552, -356, -175], "900 K": [-811, -612, -415, -224]}, "conductivity_over_relaxation_time_1e18_per_ohm_m_s": {"300 K": [0.013, 0.13, 1.3, 12], "600 K": [0.011, 0.11, 1.1, 10], "900 K": [0.0089, 0.089, 0.89, 8.6]}, "fermi_level_above_the_conduction_band_bottom_eV": {"300 K": [-0.14, -0.08, -0.02, 0.05], "600 K": [-0.36, -0.24, -0.12, 0.01], "900 K": [-0.6, -0.42, -0.24, -0.05]}, "conductivity_mass_in_electron_masses": {"300 K": [2.1, 2.1, 2.1, 2.3], "600 K": [2.6, 2.6, 2.6, 2.8], "900 K": [3.2, 3.2, 3.2, 3.3]}, "seebeck_mass_in_electron_masses": {"300 K": [6.1, 6.1, 6.2, 6.7], "600 K": [6.0, 6.1, 6.0, 6.0], "900 K": [5.2, 5.2, 5.2, 5.0]}, "highest_power_factor_over_relaxation_time_1e10_W_per_m_K2_s": {"300 K": 31, "600 K": 52, "900 K": 55}, "doping_at_that_power_factor_per_cm3": {"300 K": 1e+21, "600 K": 1e+21, "900 K": 1e+21}, "seebeck_coefficient_at_that_power_factor_microvolt_per_K": {"300 K": -160, "600 K": -225, "900 K": -254}, "gap_of_these_bands_eV": 2.42}, "ground_state": {"method": "r²SCAN", "program": "dft", "energy_above_hull_meV_per_atom": 0, "magnetic_order": "none"}, "notes_on_the_results": {"notes": ["The bands are r²SCAN's, corrected by a fit to HSE06's own levels at 34 k-points. Near the edges the fit misses a point that is left out of it by about 1 meV, on average.", "The bands have a gap of 2.42 eV, against a gap of 1.43 eV in r²SCAN with spin–orbit coupling.", "Within 0.3 eV of their bottom, the conduction bands have minima at Γ (one valley, shared by 2 bands).", "The highest power factor is sought among the dopings of 10¹⁷ to 10²¹ per cm³ that give the coefficient the carriers' own sign, and leave the Fermi level within 0.5 eV of the gap. At 300, 600 and 900 K it is still rising at one of those limits."]}, "run_times": {"this_property": ["r²SCAN+SOC single point with band energies, 2 runs (14 atoms, 4×4×4 k-mesh): 9 s (bands at 16 k-points) and 22 s (bands at 60 k-points) on 16 vCPUs (Intel Xeon).", "r²SCAN+SOC single point with band energies, 3 runs (14 atoms, 4×4×4 k-mesh): from 16 s (bands at 5 k-points) to 27 s (bands at 4 k-points) on 4 vCPUs (Intel Xeon), summing to 65 s.", "Gaussian-process model of a hybrid's correction to the bands, 3 runs: 1 to 2 s each on 4 vCPUs, summing to 4 s.", "HSE06+SOC single point with band energies, 3 runs (14 atoms, 3×3×3 k-mesh, light settings): from 40 s (bands at 9 k-points) to 51 s (bands at 12 k-points) on 16 vCPUs (AMD EPYC), summing to 2.4 min.", "BoltzTraP2, band interpolation and Boltzmann transport (14 atoms, 13 bands, 56 irreducible k-points): 6 s on 4 vCPUs (Intel Xeon).", "BoltzTraP2, band interpolation and search for valleys (14 atoms, 13 bands, 56 irreducible k-points): 2 s on 4 vCPUs (Intel Xeon).", "Together these used 51 vCPU-minutes."]}}